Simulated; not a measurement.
{"property": "adsorption energy", "adsorbate": "CHF3", "adsorbate_name": "trifluoromethane", "adsorbate_formula": "CHF3", "surface": "bare bixbyite In₂O₃(111)", "series": ["Adsorption of the fluoromethanes on bare bixbyite In₂O₃(111), changing the number of F", "Adsorption of compounds of C on bare bixbyite In₂O₃(111), changing the ligands", "Adsorption of CHF3 on bare oxides, changing the oxide", "Adsorption of CHF3 on bixbyite In₂O₃(111), changing how the surface is ended"], "definition": "The energy of the slab with one adsorbate, less those of the relaxed clean slab and the free adsorbate, so that a negative one means binding. It has no zero-point, thermal or spin–orbit term.", "method": "Plane-wave PAW DFT, with a dipole correction and Gaussian smearing of 0.01 eV, extrapolated to none. r²SCAN+rVV10 relaxed the slabs at a cutoff of 570 eV with the Γ point. rev-vdW-DF2, RPBE-D3, HSE06-D3 and ωB97M-V are self-consistent single points on those structures, at 510 eV (570 for ωB97M-V). D3 is the dftd3 library's, with zero damping for RPBE and Becke–Johnson damping for HSE06. The free adsorbate is in a box, at Γ. The DFT code's cutoffs are the middle of a smooth edge, and its single points have its search for lower electronic states. The slab's runs have no spin, and that with the adsorbate was tested for a magnetic state.", "slab": "The slab was cut from the bulk crystal, with 3 trilayers, of which the lowest is held. Its back is bare and relaxed. Its cell has 72 O and 48 In, and one adsorbate on one side, which is 0.56 per nm².", "search": "The learned potential PET-MAD with D3 and another learned potential proposed poses from 208 starts and 48 further moves. DFT took a few steps in 10 trials, and went on to relax 4. The search was for the whole molecule, and didn't look for its reactions, whose products may lie much lower. Starts were put in contact, so a barrier may lie between the gas and a structure here.", "known_errors": "Against 25 measured energies of small molecules on bare MgO, TiO₂ and ZnO, r²SCAN+rVV10 passed our check. It missed them by 0.12 eV on average (20% of their mean), always binding too strongly, and changes between like cases by 0.08 eV (23%). The other methods' errors in the energies were 9% in rev-vdW-DF2, 17% in RPBE-D3, 24% in HSE06-D3 and 19% in ωB97M-V. None of those adsorbates had F, so this case counts as unchecked. In 76 adsorptions of molecules on silicon and, less often, its oxide and nitride, mostly weak ones, the mean differences from our values corrected to CCSD(T) were 8% (0.05 eV) for r²SCAN+rVV10, 10% for rev-vdW-DF2, 12% for ωB97M-V, 15% for RPBE-D3 and 17% for HSE06-D3. In 70 random cases, two searches that were at least as thorough as this one differed by over 0.05 eV in five (by up to 1.2 eV, or about 50%), and in a sixth only one of them found a minimum with the molecule whole. So a lower structure is missed in a few per cent or more. In 25 cases, 1.3 to 2 times the area moved the energy by 0.02 eV on average (1%), and 0.19 at most. In 27 cases on nine crystalline faces, a slab half as thick again moved it by 0.01 eV on average (1%) and 0.08 at most, but on rutile TiO₂(110) the thickness moved it by up to 0.3 eV (12%).", "adsorption_energy_eV": {"r²SCAN+rVV10": -0.63, "rev-vdW-DF2": -0.43, "RPBE-D3": -0.34, "HSE06-D3": -0.5, "ωB97M-V": -0.63}, "agreement": "The 5 functionals agree on the sign. They span 0.29 eV, or 46% of r²SCAN+rVV10's value.", "log10_of_the_desorption_rate_per_s": {"about": "Only an estimate, which takes the binding energy for the barrier. Its prefactor of 1e16 per second is assumed, and could be off by two or three powers of ten. Each 0.1 eV of error in the energy is about another, and r²SCAN+rVV10 mostly binds too strongly, so the true rate is probably higher, and may lie outside the range. A reaction may come first.", "150 °C": {"r²SCAN+rVV10": 8, "range_over_the_functionals": [8, 12]}, "300 °C": {"r²SCAN+rVV10": 10, "range_over_the_functionals": [10, 13]}}, "in_r²SCAN+rVV10": {"geometry": {"about": "A bond here is a distance within 0.4 Å of the sum of two covalent radii, or 0.3 Å with H, and a partial one within about 0.7 Å.", "binding": "Its F is near enough to the surface's In for a long or partial bond.", "bonds_to_the_surface": {"adsorbate F (which had bonds to 1 C) to surface In (which had bonds to 5 O)": {"ang": [2.65], "bond_index_ICOBI": [0.09]}}, "height_of_its_lowest_F_over_the_outermost_O_ang": 1.19, "its_most_changed_bonds_free_and_adsorbed_ang": {"C–F": [[1.338, 1.367], [1.338, 1.32], [1.339, 1.356]], "C–H": [[1.091, 1.093]]}, "largest_move_in_the_slab_but_for_H_ang": {"In": 0.04}, "shortest_distance_to_its_periodic_images_ang": 12.3}, "parts_of_the_energy_eV": {"straining_the_slab": 0.02, "straining_the_adsorbate": 0.04, "joining_the_two_in_those_shapes": -0.69}, "rVV10's_term_within_the_whole_eV": -0.21, "bader_charges_e": {"net_on_the_adsorbate's_atoms": -0.03, "at_its_closest_bonds_before_and_after": {"adsorbate F (which had bonds to 1 C)": [-0.67, -0.69], "surface In (which had bonds to 5 O)": [1.89, 1.92]}}, "dipole_of_the_free_adsorbate_debye": 1.56, "shift_of_the_vacuum_level_on_adsorption_eV": -0.09, "vibrations": {"about": "Harmonic and unscaled. The slab is fixed. Modes against the surface are rough, and those under 100 cm⁻¹ aren't listed.", "free_per_cm": [3102, 1376, 1375, 1133, 1128, 1125, 696, 503, 503], "adsorbed_per_cm": [3091, 1404, 1348, 1173, 1063, 1015, 686, 504, 496, 108], "change_of_zero_point_energy_on_adsorption_eV": 0.02}, "structure": {"about": "In Å, from the slab's nearest atom, with z along the outward normal.", "cell_ang": [[14.324, 0.0, 0.0], [-7.162, 12.405, 0.0], [0.0, 0.0, 25.0]], "adsorbate": ["C 1.78 -1.83 1.79", "H 1.42 -0.83 1.53", "F 0.98 -2.76 1.18", "F 1.77 -2.08 3.08", "F 3.03 -2.05 1.32"], "nearest_atoms_of_the_slab": ["O 0.00 0.00 0.00", "In -0.26 -1.87 -0.99", "In 3.67 -1.67 -1.33", "O 3.55 0.27 -0.53", "O 0.30 -3.86 -1.64", "In 1.60 0.91 -1.14", "O 3.52 -3.76 -1.41", "O -1.98 -3.03 -0.39", "O 1.60 -1.25 -1.86", "In 1.83 -5.26 -1.12"]}}, "orbital_levels_from_the_vacuum_eV": {"about": "A thin slab's edges differ from a thick crystal's, and may be those of either face. An empty level within 1.2 eV of the vacuum is left out.", "r²SCAN+rVV10": {"clean_slab_over_the_whole_zone": {"highest_filled": -6.5, "lowest_empty": -5.09}, "free_adsorbate": {"highest_filled": -9.95}, "with_the_adsorbate_on_the_mesh": {"highest_filled": -6.43, "lowest_empty": -4.99, "shares_of_those_on_the_adsorbate": [0.0, 0.01]}}, "HSE06": {"clean_slab_over_the_whole_zone": {"highest_filled": -7.18, "lowest_empty": -4.79}, "free_adsorbate": {"highest_filled": -11.04}, "with_the_adsorbate_on_the_mesh": {"highest_filled": -7.12, "lowest_empty": -4.71, "shares_of_those_on_the_adsorbate": [0.0, 0.01]}}}, "runs_below": "They are those on the slab with its adsorbate, and any that ran out of memory. The references' had like inputs, and are left out with their warnings. The first steps were stopped after six on purpose, which the DFT code can call a failure.", "run_times": ["relaxations with a learned potential, and not DFT (125 atoms): 29 s on one shared H100.", "search for poses with the learned potential PET-MAD-S 1.6.0 and D3 (125 atoms): 1,788 s on 16 vCPUs (AMD EPYC).", "r²SCAN+rVV10 first steps from several poses in the DFT code, 3 runs (125 atoms): 172 to 884 s each on 8 vCPUs (AMD EPYC, Intel Xeon).", "r²SCAN+rVV10 relaxation, 4 runs (125 atoms): 78 to 213 s each on 8 vCPUs (AMD EPYC, Intel Xeon).", "r²SCAN+rVV10 forces at displaced structures, for vibrations, in the DFT code (125 atoms): 1,197 s on 8 vCPUs (AMD EPYC).", "run in the DFT code that needed more memory, 2 runs: 360 to 628 s each on 8 vCPUs (AMD EPYC, Intel Xeon).", "r²SCAN+rVV10 single point (125 atoms): 131 s on 16 vCPUs (AMD EPYC).", "rev-vdW-DF2 and RPBE single points (125 atoms): 77 s on 8 vCPUs (AMD EPYC).", "HSE06 single point (125 atoms): 995 s on 8 vCPUs (Intel Xeon).", "ωB97M-V single point (125 atoms): 1,313 s on 16 vCPUs (Intel Xeon)."]}